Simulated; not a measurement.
{"step": "SiF3CH3* → SiF2CH3* + F*", "face": "MnP-type RhSi(011)", "about": "Part of a network of reactions for the thermal atomic layer deposition of RhSi on itself. The slab was cut from the crystal at rev-vdW-DF2's lattice (a = 5.570, b = 3.107, c = 6.393 Å), and is 7.0 Å thick, with its lowest 50% of atoms held and Si outermost. In rev-vdW-DF2 it had the lowest surface energy of 38 endings of 9 low-index faces that aren't polar, each in its smallest cell, at chemical potentials midway between those of the film's equilibria with its two neighbouring solids. In rev-vdW-DF2's tests of this slab with Cl, CO and an adatom, a finer k-mesh than the energies' moved an energy of adsorption by up to 0.02 eV (1.2%), and more held layers by 0.05 eV (3.8%), where the percentages are of those energies' mean size. The film is taken to be this form of the crystal, though it may grow in another, or be amorphous.", "method": "Plane-wave PAW DFT in our DFT code. rev-vdW-DF2 made the structures and vibrations, from starts that learned potentials proposed, and r²SCAN+rVV10, optB88-vdW and RPBE are single points on those structures. optB88-vdW is close kin to rev-vdW-DF2, so their agreement shows little, and RPBE has no dispersion, so it binds large fragments too weakly. A star marks what is adsorbed. Each fragment is alone in its cell on a clean face, where a film that grows is crowded and rough. Energies are electronic, with no zero-point energy unless they say so. The slab is Rh48Si48, with its lowest 48 atoms held, in a cell of 1.58 nm² by 25 Å, with a dipole correction. Its k-mesh is 2×2 shifted for structures and 2×2 shifted for energies, which are extrapolated from a Gaussian smearing of 0.2 eV. Each energy had a search for lower electronic states. rev-vdW-DF2's also tested for a magnet, and the other methods have spin only where it found one. Wavenumbers are with the slab held still, so by the reduced mass the stretch of a bond to one of its atoms is too low, by up to about half where that atom is much the lighter. Reactants and products are each at their lowest found, and apart, from runs that aren't among those timed here. For a metal complex that any cycle doses, a whole silane, H2, O2, O3 and N2O, that is only among the forms in which it lands from the gas. Free molecules and solids were relaxed in rev-vdW-DF2 too, in cells and meshes of their own, and each method has one cutoff for them and the slab. Atoms count as bonded within 1.22 times the sum of their covalent radii plus 0.1 Å, and hollows of different stacking aren't told apart.", "search": "The learned potential PET-MAD began 18 scans and 40 guesses with the bonds half made, and refined the lowest, which it also tried at 24 other places. Another learned potential climbed from 32 copies of the lowest tops. DFT tried 4 of the lowest paths, and a lower one may exist. Moves between sites and conformers are taken to be faster than the step. One calculator jumped between all these structures, which is the likely cause of any warning on its trajectory's energy.", "known_errors": ["Against 15 barriers of small molecules on Ru, Rh, Ir and NiAl, derived from measurements (three are those of functionals that match molecular beams, one of them RPBE), the mean absolute error was 0.41 eV (46% of the mean size) in rev-vdW-DF2, 0.50 (55%) in r²SCAN+rVV10, 0.35 (39%) in optB88-vdW and 0.16 (18%) in RPBE. On average rev-vdW-DF2 put the 7 from the gas 0.56 eV (77%) too low, the 5 splittings on the surface 0.29 eV (31%) too low and the 3 recombinations 0.28 eV (22%) too high. In rev-vdW-DF2, 29 differences between them of over 0.2 eV (0.87 on average) were 58% off, and 86% had the right sign. So rev-vdW-DF2 missed our pass mark (0.2 eV and 25%, with differences under 50% off and 85% right in sign). RPBE met it. Trends between faces are barely tested. No measured case had a halogen, a precursor or a large ligand, or was on Mo or a silicide.", "A random 162 steps were searched again on PET-MAD alone, about three times as hard and from another seed. In rev-vdW-DF2 its top was over 0.1 eV lower (about 14% of a typical barrier) in 24, and that much higher in 11. Only 10 of the lower ones were converged saddles that lead to the products, and those were at most 0.5 eV lower.", "As a test of the program alone, VASP made r²SCAN+rVV10 single points on the same structures for 1099 steps of smaller fragments without spin. Its barriers differed from our DFT code's by a mean 0.004 eV (0.6% of their mean size), and by at most 0.03."], "outcome": "The top is a saddle that was converged on DFT's forces, with a negative curvature along its mode. DFT relaxations from its two sides gave the structures before and after it. Those could stop at 0.05 eV/Å, so either may be a shelf and no true minimum.", "top_above_the_reactants_eV": {"rev-vdW-DF2": 0.76, "r²SCAN+rVV10": 0.74, "optB88-vdW": 0.79, "RPBE": 1.09, "range": "0.35 eV, 41% of their mean size (0.05 eV without RPBE)"}, "top_above_the_free_molecule_eV": {"rev-vdW-DF2": 0.43, "r²SCAN+rVV10": 0.35, "optB88-vdW": 0.37, "RPBE": 1.22, "range": "0.87 eV, 147% of their mean size (0.08 eV without RPBE)", "signs": "agree"}, "reaction_energy_eV": {"rev-vdW-DF2": -0.71, "r²SCAN+rVV10": -0.82, "optB88-vdW": -0.65, "RPBE": -0.35, "range": "0.47 eV, 74% of their mean size (0.17 eV without RPBE)", "signs": "agree"}, "rates": {"about": "By transition-state theory, at kT/h over the highest in free energy of the top and the two sides, with no tunnelling, diffusion or count of equivalent paths. Where two fragments meet, a constant is per site, and is to be multiplied by both coverages. The adsorbate's atoms vibrate harmonically on a rigid slab, with imaginary modes and those under 50 cm⁻¹ raised to that, which understates the entropy of what is loosely bound.", "°C": [200, 300, 400], "forward": {"rev-vdW-DF2_zero_point_change_to_the_top_eV": -0.02, "rev-vdW-DF2_prefactor_over_the_top_at_300_°C_per_s": "5.1e+11", "log10_rate_constant_per_s": {"rev-vdW-DF2": [3.9, 5.3, 6.3], "r²SCAN+rVV10": [4.1, 5.4, 6.4], "optB88-vdW": [3.6, 5.0, 6.0], "RPBE": [0.3, 2.3, 3.8], "range": [3.8, 3.1, 2.6], "range_without_RPBE": [0.5, 0.4, 0.4]}}, "backward": {"rev-vdW-DF2_zero_point_change_to_the_top_eV": 0.01, "rev-vdW-DF2_prefactor_over_the_top_at_300_°C_per_s": "9.3e+12", "log10_rate_constant_per_s": {"rev-vdW-DF2": [-2.8, -0.1, 1.9], "r²SCAN+rVV10": [-3.7, -0.8, 1.2], "optB88-vdW": [-2.4, 0.3, 2.2], "RPBE": [-2.4, 0.3, 2.1], "range": [1.3, 1.1, 1.0], "range_without_RPBE": [1.3, 1.1, 1.0]}}, "from_the_gas": {"about": "Of an ideal gas that is trapped at every collision, and then either leaves or takes this step, on 15 sites a nm².", "collisions_per_site_and_s_at_10_Pa": [8100.0, 7300.0, 6800.0], "log10_chance_per_collision": {"rev-vdW-DF2": [-8.6, -7.6, -6.9], "r²SCAN+rVV10": [-7.7, -6.9, -6.3], "optB88-vdW": [-8.0, -7.1, -6.5], "RPBE": [-17.0, -14.6, -12.8], "range": [9.3, 7.7, 6.5], "range_without_RPBE": [0.9, 0.7, 0.6]}}}, "in_rev-vdW-DF2": {"apart": {"SiF3CH3*": "no bond to the slab", "SiF2CH3*": "Si to 1 Rh and 1 Si; F to 1 Si", "F*": "F to 1 Si"}, "along_the_path": {"before": {"eV_against_the_top_on_the_structures_mesh": -0.73, "parting_Si5–F6_Å": 1.6, "bonded": "no bond to the slab"}, "top": {"eV_against_the_top_on_the_structures_mesh": 0.0, "parting_Si5–F6_Å": 1.78, "bonded": "F to 1 Si"}, "after": {"eV_against_the_top_on_the_structures_mesh": -1.46, "parting_Si5–F6_Å": 2.99, "bonded": "Si to 1 Rh; F to 1 Si"}}, "at_the_top": {"bonds_to_the_slab_Å": {"F6–Si(s)": [1.91]}, "own_bonds_Å": {"C1–H2": 1.1, "C1–H3": 1.1, "C1–H4": 1.1, "C1–Si5": 1.84, "Si5–F6": 1.78, "Si5–F7": 1.6, "Si5–F8": 1.61}, "bader_charge_e": -0.3, "bader_charges_e": {"C1": -0.77, "H2": 0.04, "H3": 0.04, "H4": 0.05, "Si5": 2.98, "F6": -0.92, "F7": -0.84, "F8": -0.89}, "work_function_eV": {"clean": 4.84, "with_it": 4.79}, "largest_move_of_a_slab_atom_Å": 0.05, "wavenumbers_cm-1": "155i 39 51 56 79 127 132 205 238 260 328 395 444 682 763 796 860 879 1251 1393 1402 2940 3014 3042", "structure_Å": "C1 0.00 0.00 2.90; H2 -0.10 -0.68 3.76; H3 -0.38 0.99 3.18; H4 -0.61 -0.40 2.08; Si5 1.78 0.10 2.43; F6 2.00 -1.59 1.90; F7 2.77 -0.14 3.66; F8 2.18 1.61 2.07; Si(s) 2.16 -2.02 0.04"}}, "notes": ["SiF3CH3* is taken as it lands from the gas, with no full bond from its Si to the slab. A form with one may be much lower, and may be the one in which it lands on another face.", "In RPBE the reactant lies above the free molecule at this structure, so that method's rates here mean little."], "run_times": ["a search for a fragment's poses with the learned potential PET-MAD (104 atoms): 955 s on 16 vCPUs (Intel Xeon).", "a search for a step's saddles with the learned potential PET-MAD (104 atoms): 1,691 s on 16 vCPUs (Intel Xeon).", "rev-vdW-DF2 search for a saddle and its ends in our DFT code, with the learned potential PET-MAD choosing the steps, 2 runs (104 atoms): 686 to 1,232 s each on 16 vCPUs (AMD EPYC, Intel Xeon).", "rev-vdW-DF2 relaxation of a slab in our DFT code (96 atoms): 34 s on 16 vCPUs (AMD EPYC).", "rev-vdW-DF2 single point on a slab in our DFT code, with a search for lower electronic states, 3 runs (96 to 104 atoms): 30 to 340 s each on 16 vCPUs (AMD EPYC).", "r²SCAN+rVV10 single point on a slab in our DFT code, with a search for lower electronic states, 2 runs (96 to 104 atoms): 138 to 171 s each on 16 vCPUs (AMD EPYC).", "optB88-vdW single point on a slab in our DFT code, with a search for lower electronic states, 2 runs (96 to 104 atoms): 26 to 70 s each on 16 vCPUs (AMD EPYC).", "RPBE single point on a slab in our DFT code, with a search for lower electronic states, 2 runs (96 to 104 atoms): 19 to 52 s each on 16 vCPUs (AMD EPYC, Intel Xeon).", "searches for saddles and their ends with a learned potential, and not DFT (104 atoms): 8 s on one shared H100.", "rev-vdW-DF2 force constants of an adsorbate by finite differences in our DFT code, 2 runs (104 atoms): 628 to 797 s each on 16 vCPUs (Intel Xeon)."]}